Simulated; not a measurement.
{"formula": "SrCdTi2O6", "space_group": "C2/c", "property": "band gap", "method": {"name": "HSE06, without phonons or spin–orbit coupling, but for the values that name the coupling", "program": "dft"}, "notes": ["Coordinates of k are in the reciprocal axes of the conventional cell."], "values": {"band_gap_eV": 4.77, "gap_type": "indirect", "valence_top_at": "zone-boundary point k = (0, 1, 0)", "conduction_bottom_at": "Γ", "least_direct_gap_eV": 5.01, "least_direct_gap_at": "Γ", "band_gap_with_spin_orbit_eV": 4.77}, "structure": {"cell": {"a": 9.336, "b": 11.124, "c": 6.507, "beta": 115.62}, "sites": [["Sr", "4e", 0, 0.1045, 0.25], ["Cd", "4e", 0, 0.7842, 0.25], ["Ti", "8f", 0.1467, 0.426, 0.1862], ["O", "8f", 0.1073, 0.2729, 0.096], ["O", "8f", 0.1151, 0.4618, 0.4522], ["O", "8f", 0.139, 0.0717, 0.6745]], "relaxed_in": "r²SCAN", "starting_structure": "a calculated one from the Alexandria database"}, "ground_state": {"method": "r²SCAN", "program": "dft", "energy_above_hull_meV_per_atom": 89, "band_gap_eV": 3.7, "magnetic_order": "none"}, "notes_on_the_results": {"notes": ["Spin–orbit coupling doesn't change the gap in r²SCAN on this structure, and so is taken not to change HSE06's."], "on_the_method": {"known_error": "In our tests on 35 oxides of early transition metals to which it gave over 4 eV, HSE06's gap was always wider than the measured one, mostly an edge of absorption, by 1.0 eV on average."}}, "run_times": {"this_property": ["HSE06 single point with band energies (20 atoms, 3×3×3 k-mesh, bands at 8 k-points): 25 s on 16 vCPUs (Intel Xeon).", "r²SCAN+SOC single point with band energies (20 atoms, 36 k-points, with a search for the band edges over many further k-points): 28 s on 16 vCPUs (Intel Xeon).", "Together these used 14 vCPU-minutes.", "Of these, the runs added for a study of the band edges with spin–orbit coupling (methods run: r²SCAN+SOC) used 7.5 vCPU-minutes.", "A calculation may also rest on runs that weren't added for it."]}}